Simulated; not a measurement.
{"formula": "Ba2YFeO6", "space_group": "Fm-3m", "property": "relaxed structure and formation energy", "method": {"name": "r²SCAN+U (U = 2.5 eV on Fe)", "program": "dft", "known_error": "On oxides and halides with a U in our tests, it missed measured formation enthalpies by 0.03 eV per atom and volumes by 1% on average. Its competing phases and elements may have used any of our builds. Put on one zero, their energies agreed within 0.13 meV per atom in nine of ten, but about one magnetic run in fifty ended in another state."}, "notes": ["A learned potential took the relaxation's first steps, and DFT finished it. No distortion of lower symmetry was looked for, except any that an order of spins or orbitals brings, so the crystal may be unstable against one.", "The hull is built from a list of measured and predicted phases of these elements, in the same method. Most of those were relaxed by a learned potential and then loosely by DFT, which in a few left the potential's cell as it was.", "The energies of the metals with a U, and of O₂, F₂ and Cl₂, each have a shift that is fitted to measured formation enthalpies.", "The formation energy is relative to bcc Ba, hcp Y (ferromagnetic in r²SCAN, unlike the real metal; the moments lower that metal by about 40 meV per Y atom), Fe's fitted energy and O₂'s fitted energy.", "Our list of phases has no other structure of this formula, so none was compared.", "Its gap is called direct or indirect in the zone of the magnetic cell, which is twice as large as the crystal's primitive cell and folds its bands.", "In our tests on oxides, the gap in r²SCAN with a U missed measured ones by 0.5 eV on average, and was about as often too wide as too narrow.", "r²SCAN+U can choose the wrong magnetic order, or give one to a crystal that really has none."], "caution": "Some of these results are doubtful; see the notes after them.", "structure": {"cell": {"a": 8.201}, "sites": [["Ba", "8c", 0.25, 0.25, 0.25], ["Y", "4a", 0, 0, 0], ["Fe", "4b", 0.5, 0.5, 0.5], ["O", "24e", 0.2708, 0, 0]], "relaxed_in": "r²SCAN+U (U = 2.5 eV on Fe)", "before_relaxation": {"source": "a calculated one from the Alexandria database", "space_group": "Fm-3m", "cell": {"a": 8.329}, "sites": [["Ba", "8c", 0.25, 0.25, 0.25], ["Y", "4a", 0, 0, 0], ["Fe", "4b", 0.5, 0.5, 0.5], ["O", "24e", 0.2687, 0, 0]]}}, "values": {"formation_energy_eV_per_atom": -2.715, "energy_above_hull_meV_per_atom": 13, "band_gap_eV": 0.94, "gap_is_direct": true, "least_direct_gap_eV": 0.94, "density_g_per_cm3": 6.21, "volume_Å3_per_atom": 13.79, "magnetic_order": "antiferromagnetic", "kind_of_order_is_decided_in_this_method": true, "net_moment_μB_per_formula_unit": 0.0, "dimensions_of_bonding": 3, "is_polar": false, "nearest_neighbours_Å": {"Fe–O": 1.88, "Y–O": 2.22, "Ba–O": 2.9}, "neighbours": {"Ba": "12 O at 2.90 Å [BaO₁₂ cuboctahedron]", "Y": "6 O at 2.22 Å [YO₆ octahedron]", "Fe": "6 O at 1.88 Å [FeO₆ octahedron]", "O": "1 Fe at 1.88 Å, 1 Y at 2.22 Å and 4 Ba at 2.90 Å"}, "shortest_distances_of_other_pairs_Å": {"Ba–Y": 3.55, "Ba–Fe": 3.55}, "lowest_mixture_of_other_formulas": [{"formula": "BaYFeO4", "space_group": "Pnma", "share_of_atoms": 0.7, "formation_energy_eV_per_atom": -2.96, "structure_is_from": "the Materials Project"}, {"formula": "BaO2", "space_group": "I4/mmm", "share_of_atoms": 0.3, "formation_energy_eV_per_atom": -2.186, "structure_is_from": "the Materials Project"}], "energy_above_that_mixture_meV_per_atom": 13}, "notes_on_the_results": {"notes": ["Through its 12 O, Ba shares faces with 6 Ba, 4 Y and 4 Fe, and corners with 12 Ba. Through its 6 O, Y shares faces with 8 Ba, and corners with 6 Fe. Through its 6 O, Fe shares faces with 8 Ba, and corners with 6 Y.", "In rougher runs, whose k-points may differ, another magnetic order lies only 0.7 meV per Fe above the one that is given, and has a gap in r²SCAN+U that is about 0.5 eV wider.", "Occupations of the d shells' natural orbitals, out of 1 for each spin, with U = 2.5 eV on Fe: Fe, majority 0.99 × 3, 0.69 × 2 and minority 0.43 × 2, 0.21 × 3."]}, "run_times": {"relaxation_and_ground_state": ["The learned potential PET-OMat, first guess at the structure, which DFT may not use (10 atoms): 8 s on 4 vCPUs (Intel Xeon).", "r²SCAN+U single point, 11 runs (spin-polarised): from 8 s (10 atoms, 4×4×4 k-mesh) to 25 s (20 atoms, 108 k-points, light settings) on 4 vCPUs (AMD EPYC), summing to 2.4 min.", "r²SCAN+U single point, 2 runs (20 atoms, spin-polarised): 9 s (108 k-points, light settings) and 17 s (216 k-points) on 16 vCPUs (AMD EPYC).", "r²SCAN+U relaxation (10 atoms, 5×5×5 k-mesh, spin-polarised, 5 steps): 13 s on 4 vCPUs (AMD EPYC).", "r²SCAN+U single point (10 atoms, 5×5×5 k-mesh, light settings): 4 s on 4 vCPUs (AMD EPYC).", "r²SCAN+U single point with band energies, 2 runs (20 atoms, 216 k-points, spin-polarised): 18 s (bands at 27 k-points) and 28 s (bands at 66 k-points) on 16 vCPUs (AMD EPYC).", "Together these used 30 vCPU-minutes."]}}